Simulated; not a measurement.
{"formula": "SrCaSn2Te4", "space_group": "P2/m", "property": "Seebeck coefficient against doping and temperature", "of": {"carriers": "electrons"}, "method": {"name": "Boltzmann equation at a constant relaxation time, on HSE06's bands with spin–orbit coupling, as our own script fitted them to its levels and r²SCAN's", "program": "The DFT code and BoltzTraP2 26.3.1", "known_error": "In our only tests with gaps over 1 eV in r²SCAN, on three oxides and TiCoSb, whose gaps reach 2.2 eV, it fell short of all 14 measured coefficients, typically by a third."}, "notes": ["BoltzTraP2 interpolated the bands from 290 k-points that symmetry leaves distinct, and misses further points near the edges by about 1 meV.", "Each mass is that of one parabolic band with as many electrons and the same conductivity or Seebeck coefficient.", "The values without an axis are for grains of all orientations side by side. In so low a symmetry the axes are the conductivity's principal ones, which are found anew at each doping and temperature.", "While one sign of carrier conducts, the coefficient depends on how the relaxation time changes with energy, and not on its length. The second set of values has scattering in proportion to the density of states, which in doped crystals missed measurements by more, nearly always falling short, and sometimes had the wrong sign.", "Doping only moves the Fermi level in the static crystal's bands, which is crude at 10²¹ per cm³. Phonon drag and polarons are left out, and whether the crystal can be so doped or so heated isn't calculated.", "The remaining notes are on the crystal's structure and ground state.", "The gap in r²SCAN+rVV10 is typically 20 to 30% too narrow, by our tests.", "With spin–orbit coupling a gap in r²SCAN+rVV10 is usually too narrow, so it needn't be nearer the real one than the gap without."], "caution": "Some of these results are doubtful; see the notes after them.", "structure": {"cell": {"a": 7.88, "b": 4.547, "c": 7.949, "beta": 109.26}, "sites": [["Sr", "1a", 0, 0, 0], ["Ca", "1e", 0.5, 0.5, 0], ["Sn", "1f", 0, 0.5, 0.5], ["Sn", "1g", 0.5, 0, 0.5], ["Te", "2m", 0.2555, 0, 0.7471], ["Te", "2n", 0.259, 0.5, 0.2567]], "relaxed_in": "r²SCAN+rVV10", "starting_structure": "a calculated one from the Alexandria database"}, "values": {"net_doping_per_cm3": [1e+18, 1e+19, 1e+20, 1e+21], "seebeck_coefficient_microvolt_per_K": {"300 K": [-344, -166, -72, -37], "600 K": [-475, -287, -152, -75], "900 K": [-578, -385, -221, -109]}, "seebeck_coefficient_with_scattering_by_density_of_states_microvolt_per_K": {"300 K": [-275, -100, -3, -13], "600 K": [-374, -184, -38, -18], "900 K": [-448, -254, -86, -22]}, "seebeck_coefficient_by_axis_microvolt_per_K": {"best conducting": {"300 K": [-344, -167, -72, -32], "600 K": [-474, -285, -147, -67], "900 K": [-571, -377, -212, -99]}, "second": {"300 K": [-344, -166, -71, -30], "600 K": [-472, -283, -145, -65], "900 K": [-569, -375, -209, -98]}, "third": {"300 K": [-341, -164, -85, -64], "600 K": [-512, -328, -222, -118], "900 K": [-668, -476, -312, -155]}}, "conductivity_over_relaxation_time_1e18_per_ohm_m_s": {"300 K": [0.12, 1.1, 7.6, 48], "600 K": [0.09, 0.87, 6.9, 47], "900 K": [0.071, 0.7, 6.1, 44]}, "conductivity_over_relaxation_time_by_axis_1e18_per_ohm_m_s": {"best conducting": {"300 K": [0.17, 1.6, 11, 63], "600 K": [0.13, 1.3, 9.9, 60], "900 K": [0.1, 0.98, 8.6, 56]}, "second": {"300 K": [0.16, 1.5, 10, 57], "600 K": [0.12, 1.2, 9.3, 55], "900 K": [0.094, 0.92, 8.0, 51]}, "third": {"300 K": [0.021, 0.19, 1.3, 25], "600 K": [0.017, 0.16, 1.5, 25], "900 K": [0.018, 0.18, 1.9, 25]}}, "undoped_seebeck_coefficient_microvolt_per_K": {"900 K": -80}, "undoped_seebeck_coefficient_with_scattering_by_density_of_states_microvolt_per_K": {"900 K": 91}, "undoped_seebeck_coefficient_by_axis_microvolt_per_K": {"best conducting": {"900 K": -189}, "second": {"900 K": -164}, "third": {"900 K": 411}}, "undoped_conductivity_over_relaxation_time_1e18_per_ohm_m_s": {"900 K": 0.00078}, "undoped_conductivity_over_relaxation_time_by_axis_1e18_per_ohm_m_s": {"best conducting": {"900 K": 0.00099}, "second": {"900 K": 0.00095}, "third": {"900 K": 0.00038}}, "undoped_carriers_of_each_sign_per_cm3": {"900 K": 5800000000000000.0}, "fermi_level_above_the_conduction_band_bottom_eV": {"300 K": [-0.04, 0.04, 0.18, 0.41], "600 K": [-0.14, -0.02, 0.14, 0.4], "900 K": [-0.29, -0.11, 0.09, 0.38]}, "conductivity_mass_in_electron_masses": {"300 K": [0.24, 0.26, 0.37, 0.58], "600 K": [0.31, 0.32, 0.41, 0.6], "900 K": [0.4, 0.4, 0.46, 0.64]}, "seebeck_mass_in_electron_masses": {"300 K": [0.31, 0.33, 0.53, 1.2], "600 K": [0.43, 0.46, 0.67, 1.3], "900 K": [0.64, 0.66, 0.82, 1.3]}, "highest_power_factor_over_relaxation_time_1e10_W_per_m_K2_s": {"300 K": 8.8, "600 K": 27, "900 K": 53}, "doping_at_that_power_factor_per_cm3": {"300 K": 4e+20, "600 K": 7e+20, "900 K": 1e+21}, "seebeck_coefficient_at_that_power_factor_microvolt_per_K": {"300 K": -59, "600 K": -91, "900 K": -109}, "with_a_coefficient_of_at_least_100_microvolt_per_K": {"highest_power_factor_over_relaxation_time_1e10_W_per_m_K2_s": {"300 K": 3.3, "600 K": 27}, "doping_at_that_power_factor_per_cm3": {"300 K": 3e+19, "600 K": 5e+20}, "seebeck_coefficient_at_that_power_factor_microvolt_per_K": {"300 K": -101, "600 K": -100}}, "gap_of_these_bands_eV": 1.36}, "ground_state": {"method": "r²SCAN+rVV10", "program": "dft", "energy_above_hull_meV_per_atom": 61, "magnetic_order": "none"}, "notes_on_the_results": {"notes": ["The bands are r²SCAN's, corrected by a fit to HSE06's own levels at 38 k-points. Near the edges the fit misses a point that is left out of it by about 7 meV, on average.", "The bands have a gap of 1.36 eV, against a gap of 1.17 eV in r²SCAN with spin–orbit coupling.", "Within 0.3 eV of their bottom, the conduction bands have minima at the zone-boundary point k = (0, 0, 0.5) (one valley). Here k is in the reciprocal axes of the conventional cell. Valleys with a barrier of under 15 meV between them count as one.", "The undoped values hang on the gap, and the coefficient above all on the assumption that electrons and holes have the same relaxation time. At 900 K the two sets disagree even in its sign, so the bands alone don't settle it. At 900 K they hold only for a perfect crystal, since a real one's defects can outnumber so few carriers. At 300 and 600 K the gap is too wide for the sums to give them.", "The highest power factor is sought among the dopings of 10¹⁷ to 10²¹ per cm³ that give the coefficient the carriers' own sign, and leave the Fermi level within 0.5 eV of the gap. At 900 K it is still rising at one of those limits. At 300 and 600 K its coefficient is under 100 μV/K in size, so the carriers' own conduction of heat would leave a poor thermoelectric."]}, "run_times": {"this_property": ["r²SCAN single point, 2 runs (8 atoms): 8 s (32 k-points) and 15 s (128 k-points) on 4 vCPUs (AMD EPYC).", "r²SCAN single point with band energies, 5 runs (8 atoms, 32 k-points): from 7 s (bands at 15 k-points) to 32 s (bands at 94 k-points) on 4 vCPUs (AMD EPYC), summing to 71 s.", "r²SCAN+SOC single point with band energies, 9 runs (8 atoms, 32 k-points): from 12 s (bands at 8 k-points) to 51 s (bands at 64 k-points) on 16 vCPUs, summing to 3.3 min.", "Gaussian-process model of a hybrid's correction to the bands, 3 runs: 2 s each on 4 vCPUs (AMD EPYC), summing to 6 s.", "HSE06+SOC single point with band energies, 2 runs (8 atoms, 18 k-points, light settings): 2.2 min (bands at 12 k-points) and 4.5 min (bands at 18 k-points) on 16 vCPUs (Intel Xeon).", "BoltzTraP2, band interpolation and Boltzmann transport (8 atoms, 8 bands, 290 irreducible k-points): 17 s on 4 vCPUs (AMD EPYC).", "BoltzTraP2, band interpolation and search for valleys (8 atoms, 8 bands, 290 irreducible k-points): 10 s on 4 vCPUs (AMD EPYC).", "Together these used 2.8 vCPU-hours."]}}